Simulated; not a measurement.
{"film": "amorphous SnO₂", "defect": "a proton", "series": "Protons in whole cells of amorphous oxides, from film to film", "method": "Plane-wave PAW DFT in our DFT code, at the one k-point (¼, ¼, ¼) and at the film's own fixed lattice. r²SCAN found the structures, with the middle of a smooth cutoff at 330 eV in the searches and then at 540 eV. HSE06, DD-PBE0 and HISS are single points at those structures, at 510 eV. DD-PBE0 has 1/ε∞ = 0.259 of exact exchange, by the film's calculated ε∞, and HISS is a double range-separated hybrid. An even number of electrons was relaxed without spin, and then tested for a lower magnetic state in r²SCAN, but not in the hybrids. \"HSE06, relaxed\" has each structure converged again in HSE06. The search alone was at the k-point (½, ½, ½). A site is named by the metals about its O in the perfect film. The proton was relaxed from three starts on every O, and from more on the lower ones, with no anneal of the film. The hydride was relaxed in holes throughout the cell, and again about the lowest. A minimum or a hop wasn't kept if its atoms that move over 0.5 Å are 20 or more, and form a chain across the cell, and so join their own images. A glass can relax for good when it's disturbed. So at low or limiting minima the defect was undone and the film relaxed, and any gain of over 0.05 eV was added back there, and at each minimum that is nearer to that film than to the first. That test can miss a gain, so a low site may still owe some of its depth to one. It can also find a gain that a form hadn't taken, which puts that form too high. At −1, H was also searched throughout the cell as a hydroxyl beside two electrons that metals trap, mostly by drawing two metals together as the O between them made way, or by making room for a lone pair on any Sn, Sb or Ge. That search was at (¼, ¼, ¼), and passed over any form whose undoing left the glass itself lower. Each such form has its own correction for images. It had no hops, so how fast it arises is unknown. Hops between those minima were then tried in rounds, the likeliest to carry the flow first, by nudged elastic bands or from guessed saddles, and each saddle was converged and relaxed down both sides. It gets the lesser of their gains, and lies no lower than either. A converged elastic band also joins its own ends, at its top, and a low one that failed to was run longer, with twice the images. A band can step over a narrow saddle or a gain, or pass through a minimum or a hop that spans the cell, and so may join its ends too low. The search paired only minima whose O lie within 3.5 Å in the perfect film, and tried at most two hops between two O. But the film can shift two O together, so a last stage also allowed pairs whose O lie further apart, and any hop that was guessed to be low. It tried those that were likely to lower the way across, in up to six rounds. The long-range barrier is the top of the lowest way that was found from a site to its own periodic image, over the cell's lowest site, without the zero-point energy. The diffusivity D is that of one defect in equilibrium on the whole periodic network, as the mean of three axes. The search aims at the lowest way in any direction, so D is often that of one channel, which repeats from cell to cell. Rates are from harmonic transition-state theory with quantum modes and no thermal expansion, times Skodje and Truhlar's tunnelling factor for a parabolic barrier. A prefactor is one saddle's rate divided by exp(−barrier/kT), so it includes the zero-point energy, which the barrier leaves out. Every method's rate has r²SCAN's prefactor, in which any other mode within 15 cm⁻¹ of zero counts as 15. The modes are the whole cell's, at the search's settings. A site's share of the time includes its vibrations' free energy, and a rate from the lowest site counts only for that site's share. Only the sites and saddles that matter most were converged at 540 eV, and have their own hybrids and modes. The rest keep the search's energies, moved as those moved on average, though a hybrid can reorder them by a few tenths of an eV. A step's free energy is never taken as lower than that of either end. Where unconverged minima more than halved D in that way, the weightiest were converged too. A missed hop would make D too low, and a missed deeper site too high. A real film also has rarer and deeper sites than one cell, and other defects that trap, so fewer defects should move more slowly there. A formation energy has the Fermi level at the same method's conduction edge, with the atoms at rest, counts O from ½O₂ and H from ½H₂, and has Kumagai and Oba's correction for a charge's images, as the mean over the cell's converged structures at that charge. The level is the Fermi level at which the lowest forms that were found at the two charges tie, wherever they lie in the cell. It's counted from that edge, so one in the gap is negative. D at the edge is for the Fermi level at the conduction edge, if the proton freely becomes the cell's lowest hydride or, where that was searched, its lowest hydroxyl beside two trapped electrons, which are assumed not to move. It counts H's own three modes in each. A hydride can in fact hop, which may raise it by several decades where the (+1/−1) level is in the gap, while a lower form at −1 would lower it. A metal counts as bonded to O and to H within 2.6 and 2.35 Å for Sn. A bond to O is broken or made if it passes that by 0.15 Å on both sides.", "film's_making": "The film is modelled by 6 cubic and periodic cells of 156 atoms, with no surface and no hydrogen of their own. They're fully oxidised (Sn at +4), so no cation dopes them, and they have no carriers. A learned potential cooled each from a melt, at 30 K/ps from 1,900 to 700 K, at no pressure. r²SCAN relaxed the cells to zero pressure, though a cube keeps a shear stress, mostly of 1 to 2 GPa, and aged them: it put a vacancy (neutral, and +2) or a proton at each O, or a hydride beside each metal atom, relaxed, undid that and relaxed again, and kept forms that were over 0.04 eV lower with no O–O or metal–metal bond. A wider search can still find lower ones. A sputtered or ALD film isn't made so, and its structure may differ.", "known_errors": "The following tests are of the same methods in amorphous In–Ga–Zn oxides, and not in this film. In six cells of different compositions, r²SCAN's search went on with more starts at every O and about 70% more hops, but within its limits on which minima it pairs. That moved the barrier by at most 0.04 eV (3%), and D at 300 °C by at most 0.4 of a decade. An anneal by a learned potential, of 32 ps at up to 900 K, then led to a deeper site in two, by 0.12 and 0.18 eV (9 and 15% of the barrier, and about a decade in D), or in all six, by up to 0.5, if changes that span the cell count. In 14 cells the lowest site and the two weightiest saddles were converged again in a cell eight times as large, in r²SCAN at the lower cutoff and with no new search. The heights of 27 saddles moved by 0.12 eV (root mean square; 9% of the mean barrier), and by up to 0.3, while 1 didn't converge. None of those cells was of lowered density. Some of a site's depth in a hybrid may be a gain of the film's that r²SCAN lacks. The remaining tests were of single hops in such films. At the full cutoff and with opposite finite differences, 12 hops' r²SCAN prefactors moved by 0.08 of a decade (root mean square; 20%), but the harmonic approximation itself wasn't tested. At the same structures, 31 r²SCAN barriers differed in VASP by 0.05 eV (root mean square; 6%). Against the RPA at the same structures, 36 barriers of defects with H were on average 12% lower in r²SCAN, and 7 to 8% in HSE06 and DD-PBE0, while HISS's scattered by 12%. For 24 of bare vacancies, the root mean square difference was 5% in HSE06 and DD-PBE0, 10% in r²SCAN and 14% in HISS.", "lab_check": "Nothing that this method gives for defects in this film has been checked against measurements. Against six measured amorphous oxides with Sn or Mg, HSE06's gaps were on average 31% too narrow, and HISS's and DD-PBE0's 12 and 15% off (root mean squares). What follows is of the same method in oxides of In, Ga and Zn alone. For H⁺ in crystalline In₂O₃, HSE06's diffusivity at 450 °C was 6 times the measured one, within our bar of 30 times, but its activation energy was 44% (0.21 eV) too high, which misses our bar of 25%. In amorphous InGaZnO₄, HSE06's diffusivity (a geometric mean of eight cells) was off from four measured ones by a factor of 12 (from the logarithms' root mean square), within the bar of 30, being about 12 times too low at 100 °C and 19 times too high at 400. Its activation energy was 54% (0.44 eV) over the slope through those four, which misses the bar of 25%, and the other methods' were 46 to 68% over. The search was widened after the first comparison, in which HSE06 had a factor of 14 and 61%. The four are from one study, by way of a later paper's figure, of films rich in H whose ratio we took to be 1:1:1, and don't lie on one line: deuterium's slope up to 200 °C is 0.89 eV, and H's from 300 °C is 1.29. In crystalline ZnO, where we set no bar as measured slopes disagree, HSE06's diffusivity at 300 °C was about 85 times two measured ones, which traps may lower. Models of films' anneals and transistors' drift that were built on like calculations have missed their tests against measurements.", "cell": {"name": "cell 1", "atoms": "Sn52 O104", "side_Å": 12.68, "film's_density_g/cm³": 6.41, "defects_per_cm³": "5e+20"}, "search": "462 relaxations and 391 tried hops (8 of them in the last stage) gave 337 minima and 285 saddles that were kept. Of those, 7 sites and 16 tops were converged at 540 eV and kept, which in r²SCAN at 300 °C have 97% of the defect's time and 68% of the resistance. The main ones are given.", "lowest_sites": [{"site": "O 61 (Sn2)", "hydrogen": [{"nearest_O_Å": 0.975, "next_O_Å": 2.02, "between_those_O_Å": 2.84, "nearest_O's_metals": "Sn at 2.08 Å (6 O), Sn at 2.16 Å (6 O)", "Bader_charge_e": 0.62}], "film's_change": {"furthest_move": "O by 0.24 Å"}, "over_the_lowest_eV": {"r²SCAN": 0.0, "HSE06": 0.0, "DD-PBE0": 0.0, "HISS": 0.0, "HSE06, relaxed": 0.06}, "share_of_the_defect's_time_in_r²SCAN": {"100 °C": "72%", "400 °C": "38%"}}, {"site": "O 64 (Sn3)", "hydrogen": [{"nearest_O_Å": 0.999, "next_O_Å": 1.64, "between_those_O_Å": 2.62, "nearest_O's_metals": "Sn at 2.07 Å (6 O), Sn at 2.08 Å (6 O)", "Bader_charge_e": 0.66}], "film's_change": {"furthest_move": "O by 0.72 Å", "move_over_0.5_Å": "2 O and 1 Sn", "bonds_broken": "3 Sn–O", "bonds_made": "2 Sn–O"}, "over_the_lowest_eV": {"r²SCAN": 0.1, "HSE06": 0.06, "DD-PBE0": 0.06, "HISS": 0.05, "HSE06, relaxed": 0.0}, "share_of_the_defect's_time_in_r²SCAN": {"100 °C": "18%", "400 °C": "32%"}}], "lowest_way_across_in_r²SCAN": {"steps": 22, "sites": "O 125 (Sn2), O 96 (Sn3), O 68 (Sn2), O 106 (Sn3), O 95 (Sn2), O 135 (Sn3), O 67 (Sn2), O 90 (Sn3), O 121 (Sn3), O 79 (Sn3), O 125 (Sn2)"}, "limiting_steps": [{"step": "the proton moves to another O", "top": "a saddle", "sites": ["Sn2", "Sn2"], "H_moves_Å": 2.34, "film's_change": {"furthest_move": "O by 1.01 Å", "move_over_0.5_Å": "2 O", "bonds_made": "1 Sn–O"}, "hydrogen": [{"nearest_O_Å": 1.257, "next_O_Å": 1.28, "between_those_O_Å": 2.54, "nearest_O's_metals": "Sn at 2.04 Å (6 O), Sn at 2.08 Å (6 O)", "Bader_charge_e": 0.61}], "atoms_within_3.5_Å_of_the_moving_H_xyz": "H 0.00 0.00 0.00; O -0.89 -0.88 -0.16; O 1.01 0.79 0.09; O -1.33 1.38 -1.18; O 1.23 -1.65 1.08; Sn 0.37 -2.43 -0.70; O 0.82 -1.14 -2.21; Sn 0.40 2.61 -0.67; Sn 2.68 -0.30 0.83; Sn -0.42 0.45 -2.80; Sn -2.73 -0.44 -0.90; O -1.54 -0.90 2.79; O 0.98 1.94 -2.56; Sn 0.17 -1.92 2.77", "imaginary_wavenumber_cm⁻¹": 1315, "over_the_lowest_site_eV": {"r²SCAN": 1.38, "HSE06": 1.45, "DD-PBE0": 1.47, "HISS": 1.71, "HSE06, relaxed": 1.48}, "prefactor_from_r²SCAN's_lowest_site_THz": {"100 °C": 1100.0, "200 °C": 270.0, "300 °C": 120.0, "400 °C": 76.0}, "share_of_the_network's_resistance_in_r²SCAN": {"100 °C": "41%", "400 °C": "21%"}}, {"step": "the proton moves to another O", "top": "a saddle", "sites": ["Sn2", "Sn2"], "H_moves_Å": 1.66, "film's_change": {"furthest_move": "O by 0.54 Å", "move_over_0.5_Å": "1 O", "bonds_broken": "1 Sn–O"}, "hydrogen": [{"nearest_O_Å": 1.151, "next_O_Å": 1.33, "between_those_O_Å": 2.41, "nearest_O's_metals": "Sn at 2.04 Å (6 O), Sn at 2.07 Å (6 O)", "Bader_charge_e": 0.64}], "atoms_within_3.5_Å_of_the_moving_H_xyz": "H 0.00 0.00 0.00; O -0.29 -1.01 -0.47; O 0.47 0.74 1.00; Sn -0.77 -1.82 1.34; O 1.08 0.79 -2.23; Sn 2.32 -0.21 1.56; O 1.09 -1.75 2.11; Sn -1.05 -1.87 -2.19; O -2.70 -1.09 1.23; O 2.97 -1.43 -0.18; Sn 0.03 1.74 2.81; O -0.60 -0.26 3.25; O -2.22 1.92 -1.63; O 3.22 1.06 0.31; Sn 3.05 0.23 -1.61", "imaginary_wavenumber_cm⁻¹": 917, "over_the_lowest_site_eV": {"r²SCAN": 1.42, "HSE06": 1.39, "DD-PBE0": 1.39, "HISS": 1.39, "HSE06, relaxed": 1.4}, "prefactor_from_r²SCAN's_lowest_site_THz": {"100 °C": 1000.0, "200 °C": 440.0, "300 °C": 260.0, "400 °C": 180.0}, "share_of_the_network's_resistance_in_r²SCAN": {"100 °C": "11%", "400 °C": "16%"}, "sets_the_barrier_in": ["HISS"]}, {"step": "the film rearranges about the defect", "top": "a saddle", "sites": ["Sn2"], "H_moves_Å": 0.29, "film's_change": {"furthest_move": "Sn by 1.38 Å", "move_over_0.5_Å": "1 Sn and 1 O", "bonds_broken": "3 Sn–O", "bonds_made": "3 Sn–O"}, "hydrogen": [{"nearest_O_Å": 0.972, "next_O_Å": 2.42, "between_those_O_Å": 3.1, "nearest_O's_metals": "Sn at 2.05 Å (6 O), Sn at 2.13 Å (6 O)", "Bader_charge_e": 0.63}], "atoms_within_3.5_Å_of_the_moving_H_xyz": "H 0.00 0.00 0.00; O 0.93 0.03 -0.28; O -1.23 -1.96 0.70; O -0.82 0.68 2.32; Sn 2.13 -1.52 0.32; Sn 1.99 1.80 0.23; O 1.27 -1.11 2.27; O -1.65 1.93 -1.58; O 0.28 2.85 0.85; O -2.96 -0.17 -0.45; Sn -0.79 -1.34 2.59; O 1.62 2.41 -1.59; O 1.21 -3.17 -0.23; O 2.13 1.55 2.26", "imaginary_wavenumber_cm⁻¹": 84, "over_the_lowest_site_eV": {"r²SCAN": 1.24, "HSE06": 1.42, "DD-PBE0": 1.43, "HISS": 1.66, "HSE06, relaxed": 1.46}, "prefactor_from_r²SCAN's_lowest_site_THz": {"100 °C": 110.0, "200 °C": 92.0, "300 °C": 86.0, "400 °C": 82.0}, "share_of_the_network's_resistance_in_r²SCAN": {"100 °C": "7%", "400 °C": "4%"}}, {"step": "the proton moves to another O, with its O–H bond whole at the top", "top": "a saddle", "sites": ["Sn3", "Sn2"], "H_moves_Å": 1.54, "film's_change": {"furthest_move": "Sn by 1.44 Å", "move_over_0.5_Å": "1 Sn", "bonds_broken": "2 Sn–O", "bonds_made": "2 Sn–O"}, "hydrogen": [{"nearest_O_Å": 0.973, "next_O_Å": 2.24, "between_those_O_Å": 2.7, "nearest_O's_metals": "Sn at 2.01 Å (5 O), Sn at 2.15 Å (6 O)", "Bader_charge_e": 0.63}], "atoms_within_3.5_Å_of_the_moving_H_xyz": "H 0.00 0.00 0.00; O -0.93 -0.28 -0.02; O 0.13 1.97 -1.07; Sn -1.94 1.31 -0.71; O 0.68 -2.01 1.23; Sn -1.04 -2.43 -0.08; O -0.20 0.01 -2.78; O 2.98 0.07 0.24; O -1.19 -0.41 2.80; O -1.21 2.58 1.14; O 1.09 0.74 2.90; O 0.36 -2.85 -1.45; Sn -0.86 1.53 3.02", "imaginary_wavenumber_cm⁻¹": 60, "over_the_lowest_site_eV": {"r²SCAN": 1.32, "HSE06": 1.52, "DD-PBE0": 1.54, "HISS": 1.78, "HSE06, relaxed": 1.57}, "prefactor_from_r²SCAN's_lowest_site_THz": {"100 °C": 59.0, "200 °C": 52.0, "300 °C": 49.0, "400 °C": 47.0}, "share_of_the_network's_resistance_in_r²SCAN": {"100 °C": "1%", "400 °C": "2%"}, "sets_the_barrier_in": ["r²SCAN"]}, {"step": "the proton moves to another O", "top": "a saddle", "sites": ["Sn2", "Sn3"], "H_moves_Å": 1.42, "film's_change": {"furthest_move": "Sn by 0.20 Å"}, "hydrogen": [{"nearest_O_Å": 1.156, "next_O_Å": 1.34, "between_those_O_Å": 2.35, "nearest_O's_metals": "Sn at 2.11 Å (6 O), Sn at 2.22 Å (6 O), Sn at 2.26 Å (6 O)", "Bader_charge_e": 0.62}], "atoms_within_3.5_Å_of_the_moving_H_xyz": "H 0.00 0.00 0.00; O -0.66 0.49 -0.81; O 0.12 -0.07 1.34; Sn -1.35 1.34 1.12; Sn -2.24 -0.90 -1.08; O -0.97 -2.44 -0.50; O 2.78 -0.46 0.02; O -2.94 0.02 0.64; Sn 2.57 0.78 -1.42; O 1.46 2.36 -1.28; Sn 1.00 -1.58 2.43; O 1.25 0.09 -2.86; Sn -0.67 0.82 -3.05; O -0.43 3.15 0.78; O -1.22 -1.29 -2.83; O 1.53 -2.86 1.01", "imaginary_wavenumber_cm⁻¹": 973, "over_the_lowest_site_eV": {"r²SCAN": 1.35, "HSE06": 1.36, "DD-PBE0": 1.38, "HISS": 1.53, "HSE06, relaxed": 1.4}, "prefactor_from_r²SCAN's_lowest_site_THz": {"100 °C": 560.0, "200 °C": 250.0, "300 °C": 150.0, "400 °C": 110.0}, "share_of_the_network's_resistance_in_r²SCAN": {"100 °C": "0%", "400 °C": "1%"}, "sets_the_barrier_in": ["HSE06", "DD-PBE0", "HSE06, relaxed"]}], "long-range_barrier_eV": {"r²SCAN": 1.32, "HSE06": 1.36, "DD-PBE0": 1.38, "HISS": 1.39, "HSE06, relaxed": 1.4}, "its_range_across_methods": {"eV": 0.08, "percent_of_their_mean": 6}, "that_barrier_plus_the_lowest_site's_formation_energy_eV": {"r²SCAN": -0.63, "HSE06": -0.46, "DD-PBE0": -0.11, "HISS": -0.13, "HSE06, relaxed": -0.39}, "level_(+1/−1)_between_the_lowest_forms,_with_H⁻_alone_at_−1,_from_the_conduction_edge_eV": {"r²SCAN": 1.51, "HSE06": 1.29, "DD-PBE0": 0.94, "HISS": 0.81, "HSE06, relaxed": 1.25}, "that_level_with_the_lower_of_H⁻_and_a_hydroxyl_beside_two_trapped_electrons_eV": {"r²SCAN": 0.77, "HSE06": 0.58, "DD-PBE0": 0.25, "HISS": 0.23, "HSE06, relaxed": 0.53}, "methods_agree_on_that_one's_sign": true, "note_on_it": "In r²SCAN it rests on a shallow trap, whose electrons the band may take in a larger cell.", "diffusivity": {"100 °C": {"log10_of_D_in_cm²/s": {"r²SCAN": -17.7, "HSE06": -18.2, "DD-PBE0": -18.2, "HISS": -18.5, "HSE06, relaxed": -18.9}, "range_in_decades": 1.2, "log10_of_D_at_the_edge": "the same", "proton's_over_deuteron's_in_r²SCAN": 2.9}, "200 °C": {"log10_of_D_in_cm²/s": {"r²SCAN": -14.3, "HSE06": -14.7, "DD-PBE0": -14.7, "HISS": -15.1, "HSE06, relaxed": -15.2}, "range_in_decades": 0.9, "log10_of_D_at_the_edge": "the same", "proton's_over_deuteron's_in_r²SCAN": 2.1}, "300 °C": {"log10_of_D_in_cm²/s": {"r²SCAN": -12.1, "HSE06": -12.4, "DD-PBE0": -12.4, "HISS": -12.8, "HSE06, relaxed": -12.8}, "range_in_decades": 0.7, "log10_of_D_at_the_edge": "the same", "proton's_over_deuteron's_in_r²SCAN": 1.8}, "400 °C": {"log10_of_D_in_cm²/s": {"r²SCAN": -10.6, "HSE06": -10.8, "DD-PBE0": -10.8, "HISS": -11.2, "HSE06, relaxed": -11.1}, "range_in_decades": 0.6, "log10_of_D_at_the_edge": "the same", "proton's_over_deuteron's_in_r²SCAN": 1.6}}, "Arrhenius_fit_of_D": {"activation_energy_eV": {"r²SCAN": 1.18, "HSE06": 1.23, "DD-PBE0": 1.23, "HISS": 1.23, "HSE06, relaxed": 1.29}, "log10_of_D0_in_cm²/s": {"r²SCAN": -1.7, "HSE06": -1.6, "DD-PBE0": -1.6, "HISS": -2.0, "HSE06, relaxed": -1.5}}, "notes": ["The defect was undone at 59 minima of charge +1, and the film gained under 0.05 eV at each.", "At 1 of the converged sites and tops the run in relaxed HSE06 failed or moved away, so the HSE06 single point stands in, plus the others' mean change on relaxing."], "run_times": ["rough r²SCAN relaxations of a search, in our DFT code, 65 runs (156 atoms): 32 to 568 s each on 4 vCPUs (AMD EPYC, Intel Xeon).", "rough r²SCAN searches for saddles, from guesses or nudged elastic bands, with their descents, in our DFT code, 386 runs (157 atoms): 78 to 3,675 s each on 4 vCPUs (AMD EPYC, Intel Xeon).", "r²SCAN relaxation and single point, in our DFT code, 7 runs (157 atoms): 228 to 921 s each on 8 vCPUs (AMD EPYC, Intel Xeon).", "single points in HSE06, DD-PBE0, HISS, with the search for lower states, in our DFT code, 23 runs (157 atoms): 35 to 81 s each on one H100.", "HSE06 relaxation and single point, in our DFT code, 7 runs (157 atoms): 20 to 46 s each on one H100.", "the whole cell's rough r²SCAN force constants, by finite differences, in our DFT code, 23 runs (157 atoms): 100 to 168 s each on one H100.", "r²SCAN saddle search and single point, in our DFT code, 16 runs (157 atoms): 185 to 518 s each on 8 vCPUs (AMD EPYC, Intel Xeon).", "HSE06 saddle search and single point, in our DFT code, 15 runs (157 atoms): 27 to 48 s each on one H100.", "the molecule H₂ in each method, in our DFT code (2 atoms): 61 s on one H200."]}